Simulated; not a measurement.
{"formula": "AgAsTeO6", "space_group": "P-31c", "property": "point defect", "of": {"defect": "interstitial O"}, "method": {"name": "r²SCAN supercell at one k-point, searched from several starting structures in PBEsol, corrected for its size, and set against HSE06's band edges", "program": "VASP 6.6.1, with our DFT code for the band edges and the permittivity, and pydefect 0.10.1 for the correction"}, "notes": ["Charges from 0 to −2 were calculated, in a supercell of 72 atoms whose images lie 10.0 Å apart. There, at one mean-value k-point, away from Γ, VASP relaxed ten defect structures with PBEsol, and then, with r²SCAN, the best at each charge that the defect held. A relaxation stops, often at its first step in the second functional, once it is predicted to gain under 4 meV more in the first or 8 meV in the second, and that gain is counted. One that runs out of steps may have up to 50 meV left. The size correction (after Kumagai and Oba) uses a static permittivity of 6.1 to 10.9 by axis.", "Only its likeliest places were calculated, so a lower one may have been missed. Only the nearest neighbours are listed, so longer bonds may be left out.", "The remaining notes are on the crystal's structure and ground state.", "r²SCAN puts Cu's and Ag's filled d levels too high, so such a compound's gap is typically 0.8 to 1.5 eV too narrow, and can close."], "caution": "Some of these results are doubtful; see the notes after them.", "structure": {"cell": {"a": 5.023, "c": 10.606}, "sites": [["Ag", "2b", 0, 0, 0], ["As", "2c", "1/3", "2/3", 0.25], ["Te", "2d", "2/3", "1/3", 0.25], ["O", "12i", 0.0135, 0.3848, 0.1504]], "relaxed_in": "r²SCAN", "starting_structure": "a calculated one from the Alexandria database"}, "values": {"host_band_gap_eV": 2.11, "stable_charges": [0], "further_charges_may_be_stable": true, "transition_levels": [], "formation_energy_with_fermi_level_at_valence_band_top_eV": {"0": 2.67, "-1": 4.99, "-2": 7.12}, "formation_energy_with_fermi_level_in_mid_gap_eV": 2.67, "growth_for_these_energies": {"chemical_potentials_from_elements_at_0_K_eV": {"O": -0.76}, "in_equilibrium_with": ["solid Ag₃AsO₄ from the Materials Project", "solid As₂Te₃O₁₁ from the Materials Project"]}}, "ground_state": {"method": "r²SCAN", "program": "our DFT code", "energy_above_hull_meV_per_atom": 0, "magnetic_order": "none"}, "notes_on_the_results": {"notes": ["Aligned by the mean electrostatic potential, HSE06's valence-band top lies 0.94 eV below r²SCAN's, and its conduction-band bottom 0.41 eV above r²SCAN's, whose gap is 0.76 eV with the supercell's settings. These values leave out spin–orbit coupling, which narrows the ground state's gap by 0.05 eV. Unless it is said below, a deep level stays put while those edges move, so its depth changes by that edge's shift.", "The defect is neutral at every Fermi level, with no level in the gap. No negative state was found to be stable in the gap (though the crossing (0/−1) lies only 0.20 eV inside the conduction band).", "At a charge of 0, it has 1 O at 1.46 Å, and one O atom has moved 0.9 Å away from it.", "At a charge of −2 it or the atoms near it can rearrange, but the best such structure that was found misses being stable by 0.23 eV where it comes nearest: it has 1 Te at 1.85 Å.", "By these energies the crystal can't form from O₂ at 1000 K and 1 bar (−1.10 eV for O), so the growth that needs the least of that gas is taken, whether or not it is the best. From its element at 0 K, whatever else that would form, it costs 0.76 eV less.", "No run was made at a positive charge, since the search stops where PBEsol shows no level of the defect's own for more holes, so such a state isn't ruled out. Not every starting structure settled in the search for a distortion that traps a hole at a charge of −2, so a lower state at a charge of −1 may have been missed.", "These further numbers aren't settled. At a charge of −1 the search for a trapped hole found one that is bound by 1.74 eV, but its level reached the gap's other edge, where this method can't follow it."], "on_the_method": {"known_error": "This sort of defect wasn't checked systematically, but donors' levels deeper than 0.1 eV were 0.4 eV from measured ones on average, and anion vacancies' 0.6 eV; formation energies were 0.5 eV off for Schottky and Frenkel pairs, nearly all in halides, and a like calculation of neutral oxygen vacancies was 0.8 eV off."}}, "run_times": {"this_property": ["Our DFT code, r²SCAN single point (18 atoms, 48 k-points): 11 s on 4 vCPUs (Intel Xeon).", "Our DFT code, HSE06 single point with band energies (18 atoms, 75 k-points, bands at 3 k-points): 97 s on 16 vCPUs (Intel Xeon).", "Our DFT code, r²SCAN single point with band energies (18 atoms, 108 k-points, bands at 4 k-points): 17 s on 4 vCPUs (Intel Xeon).", "Our DFT code, r²SCAN DFPT Γ-point phonons, permittivity and Born charges with their ground state (18 atoms, 108 k-points, further k-points of its own for the field's response): 1.8 min on 16 vCPUs (Intel Xeon).", "pydefect, finite-size charge corrections, 15 runs: 2 to 4 s each on 4 vCPUs (AMD EPYC), summing to 43 s.", "Its runs, timed or not, include those on the perfect crystal, and any on an element, but not those behind its hull of competing phases."]}}